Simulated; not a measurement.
{"formula": "Zr3(AsO4)4(O2)2", "space_group": "P-1", "property": "surface energy and band edges", "of": {"face": "(0 1 0)", "termination": "O, with O at 1.01 Å and O at 1.23 Å beneath it as cut"}, "method": {"name": "r²SCAN on a slab, with HSE06 for the band edges that are marked so", "program": "dft", "known_error": "Magnets with a gap are untested, and on ten faces of other crystals ionisation energies were on average 0.8 eV too low in r²SCAN and 0.4 eV off in HSE06, and up to 1.7 and 1.1 too low."}, "notes": ["The slab was started in the crystal's magnetic order, and no other was tried at the face.", "The band edges are the crystal's own, and leave out the face's states in the gap.", "The moments are sizes, for each element's outermost atoms, however deep those lie. Each is within a sphere whose radius is about 0.4 of its atom's shortest bond, so a change in that bond at the face changes the value by that alone.", "The cut breaks 3.8 Zr–O (2.08 Å) bonds per nm², for the two new faces together.", "The slab's atoms weren't shaken in DFT, so any distortion that orders the orbitals at the face may have been missed. In our tests with a U on six faces whose ions have a choice of orbitals, shaking lowered two surface energies, by 12 and 23%.", "The slab is bare and stoichiometric. A learned potential (PET-OMat) chose its cut and starting positions, from which r²SCAN relaxed it, with its middle held. A reconstruction may have been missed.", "The remaining notes are on the crystal's structure and ground state.", "Where the moments lie on non-metals, the gap in r²SCAN can be far narrower than a hybrid functional's.", "r²SCAN can choose the wrong magnetic order, or give one to a crystal that really has none."], "caution": "Some of these results are doubtful; see the notes after them.", "values": {"surface_energy_J_per_m2": 0.53, "ionisation_energy_eV": 8.65, "electron_affinity_eV": 7.01, "ionisation_energy_hse06_eV": 9.58, "electron_affinity_hse06_eV": 6.43, "gap_at_face_eV": 0.87, "filled_surface_states_above_valence_top_eV": 0.77, "tensile_surface_stress_averaged_over_directions_N_per_m": 0.5, "outer_atoms_move_out_from_slab_middle_A": {"O": -0.02}, "moment_within_spheres_of_topmost_atoms_μB": {"O": 0.07}, "their_moment_within_spheres_in_the_crystal_μB": {"O": 0.0}}, "structure": {"cell": {"a": 5.564, "b": 8.879, "c": 9.444, "alpha": 111.51, "beta": 90.56, "gamma": 90.64}, "sites": [["Zr", "1a", 0, 0, 0], ["Zr", "2i", 0.2748, 0.7251, 0.4235], ["As", "2i", 0.2065, 0.3115, 0.3444], ["As", "2i", 0.2393, 0.1339, 0.7073], ["O", "2i", 0.0236, 0.2626, 0.704], ["O", "2i", 0.0712, 0.6738, 0.5866], ["O", "2i", 0.182, 0.0812, 0.8601], ["O", "2i", 0.1955, 0.1546, 0.1732], ["O", "2i", 0.2363, 0.9674, 0.5506], ["O", "2i", 0.2647, 0.6471, 0.9335], ["O", "2i", 0.2856, 0.79, 0.96], ["O", "2i", 0.2869, 0.4754, 0.3074], ["O", "2i", 0.4101, 0.2716, 0.4557], ["O", "2i", 0.4905, 0.7742, 0.2637]], "relaxed_in": "r²SCAN", "starting_structure": "a calculated one from the Alexandria database", "slab": {"atoms": 81, "thickness_A": 24.8, "surface_cell": {"a": 5.56, "b": 9.44, "gamma": 89.4}}}, "ground_state": {"method": "r²SCAN", "program": "dft", "energy_above_hull_meV_per_atom": 74, "magnetic_order": "antiferromagnetic"}, "notes_on_the_results": {"notes": ["The surface stress isn't converged with thickness: a thinner slab gives 0.8 N/m."]}, "run_times": {"this_property": ["The learned potential PET-OMat, first guess at the structure, which DFT may not use (27 atoms): 17 s on 4 vCPUs (AMD EPYC).", "The learned potential PET-OMat, screening and relaxations of candidate slabs, 4 runs: from 2.5 min (at most 96 atoms, 1 face) to 11 min (at most 96 atoms, 13 faces) on 16 vCPUs, summing to 26 min.", "r²SCAN relaxation in a fixed cell, 9 runs (spin-polarised, cell with vacuum): from 2.7 min (54 atoms, 6 k-points, 13 steps) to 28 min (135 atoms, 9 k-points, 11 steps) on 16 vCPUs, summing to 1.9 h.", "r²SCAN single point, 20 runs (spin-polarised): from 27 s (27 atoms, 90 k-points) to 46 min (81 atoms, 70 k-points, cell with vacuum) on 16 vCPUs, summing to 2.2 h.", "r²SCAN single point with band energies, 5 runs (spin-polarised): from 10 s (27 atoms, 16 k-points, bands at 1 k-point) to 19 min (135 atoms, 9 k-points, bands at 14 k-points, cell with vacuum) on 16 vCPUs, summing to 41 min.", "HSE06 single point, 5 runs (spin-polarised): from 55 s (27 atoms, 16 k-points) to 13 min (81 atoms, 4 k-points, cell with vacuum) on 16 vCPUs, summing to 41 min.", "Together these used 94 vCPU-hours.", "These runs were for 5 cuts of its faces together."]}}